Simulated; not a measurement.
{"formula": "Zn4SeS3", "space_group": "P-43m", "property": "point defect", "of": {"defect": "Se on Zn's site"}, "method": {"name": "HSE06 supercell at one k-point, with the atoms relaxed from where r²SCAN left them after a search in PBEsol, and corrected for its size, with r²SCAN's changes of energy in a larger supercell of 96 atoms", "program": "VASP 6.6.1, with our DFT code for the band gap and the permittivities, and pydefect 0.10.1 for the correction", "known_error": "This sort of defect wasn't checked systematically, but donors' levels deeper than 0.1 eV were 0.3 eV from measured ones on average, and anion vacancies' 0.5 eV; those tests had no larger supercell and no relaxation in the hybrid."}, "notes": ["Only the nearest neighbours are listed, so longer bonds may be left out.", "The remaining notes are on the crystal's structure and ground state.", "The gap in r²SCAN is typically 20 to 30% too narrow, by our tests."], "caution": "Some of these results are doubtful; see the notes after them.", "structure": {"cell": {"a": 5.459}, "sites": [["Zn", "4e", 0.2563, 0.2563, 0.2563], ["Se", "1a", 0, 0, 0], ["S", "3c", 0, 0.5, 0.5]], "relaxed_in": "r²SCAN", "starting_structure": "an ordered model of a disordered alloy, made by putting other elements into a structure from the Materials Project or the Crystallography Open Database and relaxing it with the learned potential PET-OMat"}, "values": {"host_band_gap_eV": 3.06, "stable_charges": [2, 1, 0, -1, -2], "transition_levels": [{"charges": "+2/+1", "above_valence_band_eV": 0.36, "below_conduction_band_eV": 2.7}, {"charges": "+1/0", "above_valence_band_eV": 0.7, "below_conduction_band_eV": 2.35}, {"charges": "0/-1", "above_valence_band_eV": 2.19, "below_conduction_band_eV": 0.87}, {"charges": "-1/-2", "above_valence_band_eV": 2.22, "below_conduction_band_eV": 0.84}], "capture_of_a_carrier": {"charge_before": -1, "captures": "hole", "zero_phonon_line_eV": 2.19, "relaxation_energy_eV": 1.39, "mean_phonon_energy_meV": 15, "huang_rhys_factor": 94.1, "classical_barrier_to_nonradiative_capture_eV": 0.11, "emission_peak_if_radiative_eV": 0.8, "emission_width_at_300_K_eV": 0.64}}, "ground_state": {"method": "r²SCAN", "program": "our DFT code", "energy_above_hull_meV_per_atom": 8, "magnetic_order": "none"}, "notes_on_the_results": {"notes": ["Charges from +4 to −2 were calculated, in a supercell of 48 atoms whose images lie 9.5 Å apart. There, at one mean-value k-point, away from Γ, VASP relaxed 25 defect structures with PBEsol, and then, with r²SCAN, the best at each charge that the defect held. A relaxation stops, often at its first step in the second functional, once it is predicted to gain under 4 meV more in the first or 8 meV in the second, and that gain is counted. One that runs out of steps may have up to 50 meV left. The size correction (after Kumagai and Oba) uses a static permittivity of 8.8.", "VASP then relaxed the perfect cell and six of the defect's structures in HSE06, on the same lattice. The perfect cell's atoms moved by up to 0.01 Å, which gained 0.00 eV, and the defect's structures were given the same moves beforehand. The valence-band top is the perfect cell's highest level, moved by r²SCAN's step from its k-point to the true top. The gap of 3.06 eV is HSE06's by our DFT code on r²SCAN's structure, plus the 0.03 eV by which relaxing widened it at the cell's k-point.", "With r²SCAN, VASP also relaxed the states that are stable or nearly so in a larger supercell, of 96 atoms whose images lie 13.4 Å apart, and corrected them likewise. That changed their energies by −0.07 eV at +2, −0.03 eV at +1, −0.05 eV at 0, 0.00 eV at −1 and +0.10 eV at −2. HSE06 wasn't run in that cell, and its energies at those charges are given the same changes. A still larger cell might move a level by up to as much again, either way.", "As the Fermi level rises through the gap, the defect's charge goes from +2 to +1, then 0, then −1, then −2. (+2/+1) lies 0.36 eV above the valence-band top and 2.70 eV below the conduction-band bottom. (+1/0) lies 0.70 eV above the valence-band top and 2.35 eV below the conduction-band bottom. (0/−1) lies 2.19 eV above the valence-band top and 0.87 eV below the conduction-band bottom. (−1/−2) lies 2.22 eV above the valence-band top and 0.84 eV below the conduction-band bottom.", "Counting from the valence-band top, the study from r²SCAN's energies, in HSE06's gap of 3.03 eV on r²SCAN's structure, has (+2/+1) at 0.34 eV; (+1/0) at 0.78 eV; (0/−1) at 2.10 eV; (−1/−2) at 2.21 eV.", "At a charge of +2, it has 3 S at 2.43 to 2.47 Å and 1 Se at 2.44 Å, where Zn had 3 S at 2.35 Å and 1 Se at 2.42 Å. At a charge of +1, with one unpaired electron and 80% of the atoms' spin on one Se and one S, it has 1 Se at 2.44 Å and 3 S at 2.44 to 2.92 Å, where Zn had 3 S at 2.35 Å and 1 Se at 2.42 Å, and lies 0.5 Å off the site. At a charge of 0, it has 2 S at 2.44 Å and 1 Se at 2.46 Å, where Zn had 3 S at 2.35 Å and 1 Se at 2.42 Å, and lies 0.8 Å off the site. At a charge of −1, with one unpaired electron and 59% of the atoms' spin on one Se, it has 1 S at 2.23 Å and 1 Zn at 2.58 Å, where Zn had 3 S at 2.35 Å and 1 Se at 2.42 Å, and lies 1.2 Å off the site, and one S atom has moved 0.8 Å away from the defect's site. At a charge of −2, it has 1 S at 2.20 Å and 1 Zn at 2.38 Å, where Zn had 3 S at 2.35 Å and 1 Se at 2.42 Å, and lies 1.5 Å off the site, and one S atom has moved 1.1 Å away from the defect's site.", "The defect's own relaxation in HSE06 gained 0.09 eV at +3, 0.03 eV at +2, 0.03 eV at +1, 0.01 eV at 0, 0.03 eV at −1 and 0.03 eV at −2.", "At a charge of −1 the defect can capture a hole from the valence-band top, which frees 2.19 eV. The atoms then move, by 13.0 amu^½ Å in mass-weighted distance, and give 1.39 eV to phonons, so the emission peaks at 0.80 eV. Of that relaxation, 0.12 eV is the correction for the cell's size, mostly for the ions' polarisation beyond it. The motion and its forces are only those within the cell. By the forces that set off that motion, the phonons' mean energy is 15 meV, and so the Huang–Rhys factor is 94. That makes the band 0.34 eV wide at half its height in the cold, and 0.64 eV at 300 K. The two states' parabolas cross 0.11 eV up, which is the classical barrier to capture without light. Any error in HSE06's gap passes into these energies. Stiff modes rule the phonons' mean energy, so the Huang–Rhys factor is a lower bound. In our one test, HSE06 put the emission of C in GaN 0.6 eV too low.", "The charge −1 is stable by only 0.02 eV, which is within this method's error, so it may not be stable at all. HSE06 often makes so wide a gap too narrow, by a few tenths of an eV or, in the widest, by over 2 eV, so levels may lie further from one edge or both than is given, and one just inside the true gap may be missed."]}, "run_times": {"this_property": ["Our DFT code, r²SCAN single point (8 atoms, 54 k-points): 4 s on 4 vCPUs (AMD EPYC).", "Our DFT code, HSE06 single point with band energies (8 atoms, 54 k-points, bands at 1 k-point): 17 s on 16 vCPUs (AMD EPYC).", "Our DFT code, r²SCAN single point with band energies (8 atoms, 108 k-points, bands at 4 k-points): 7 s on 4 vCPUs (AMD EPYC).", "Our DFT code, r²SCAN DFPT Γ-point phonons, permittivity and Born charges with their ground state (8 atoms, 5×5×5 k-mesh, 5×5×5 k-mesh for the density and further k-points of its own for the field's response): 19 s on 16 vCPUs (AMD EPYC).", "pydefect, finite-size charge corrections, 34 runs: 1 to 3 s each on 4 vCPUs, summing to 75 s.", "Its runs, timed or not, include those on the perfect crystal, and the semilocal search for the defect's structures."]}}